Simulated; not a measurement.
{"film": "amorphous Ga–Zn oxide (Ga:Zn = 1:2)", "defect": "two H in an oxygen vacancy", "method": "Plane-wave PAW DFT in VASP 6.6.1, with the potentials In_d, Ga_d_GW, Zn, O and H, at 450 eV, in a periodic amorphous cell of about 72 metal atoms, made self-consistent at the one k-point (¼, ¼, ¼). Each run begins with a rough one in PBEsol, which in a charged cell gives a BRMIX warning, as it starts from neutral atoms. Every run is a single point at a structure that r²SCAN relaxed in our DFT code, in a cell that a learned potential had quenched. A defect's structure is a minimum from a search about one site. It needn't be the lowest there, nor its charge the stable one. The cell has one defect for about 100 O, and a uniform background cancels any charge. Its O are matched to the perfect film's by the least movement, which also names any vacant site, and a distance from the defect is from the nearest of that site and its H. r²SCAN and LAK are meta-GGAs, and HSE06 is a screened hybrid. A shift is a core electron's binding energy, as XPS sees it, less its element's mean in the perfect cell. An initial-state shift has no hole, and is that of the depth of r²SCAN's 1s level, for the metals too. A shift with the hole comes from the cost in total energy of taking an electron from one atom's O 1s, In 3d, Ga 2p or Zn 2p shell and out of the cell, while the valence electrons relax, without spin, and the atoms and the other core electrons are held. That cost less the 1s level's depth is set against its mean over eight O, or two atoms of that metal, drawn at random from the perfect cell, and the difference is added to the initial-state shift. A defect's cell is aligned with the perfect one on the levels of the half of the atoms that lie furthest from the defect. The atoms described are any hydroxyl's O, the nearest metal to any H on metal and, where electrons are trapped, the nearby metal or pair of metals whose spheres gain most s electrons in r²SCAN. Beside an H, those must also match the metals that hold the electrons in our DFT code. If that leaves no O or no metal, the most changed one is added, which is that within 4 Å whose 1s level the defect moves most, up or down. In, Ga and Zn count as bonded to O within 2.65, 2.35 and 2.5 Å, and to H within 2.45, 2.2 and 2.25, and H to O within 1.3.", "film's_making": "The film is modelled by 7 cubic, periodic and stoichiometric cells of 156 atoms, with no surface and no hydrogen of their own. A learned potential cooled each from a melt, at 30 K/ps from 1,900 to 700 K, at no pressure. Most compositions were cooled more slowly, but those like this one then tend to crystallise. 1 more of this film's cells was dropped for beginning to crystallise. r²SCAN relaxed the cells to zero pressure, though a cube keeps a shear stress of about 1 GPa, and aged them: it put a vacancy (neutral, and +2) or a proton at each O, or a hydride beside each metal atom, relaxed, undid that and relaxed again, and kept any form that was over 0.04 eV lower with no O–O or metal–metal bond. A wider search can still find lower ones. A sputtered or ALD film isn't made so, and its structure may differ.", "known_errors": "An initial-state shift can have the wrong sign beside a defect: in our first 450 or so defects, r²SCAN's hole added 0.4 to 1.0 eV at a hydroxyl, and took 0.3 to 1.0 eV from a metal with trapped electrons, 0.2 ± 0.1 from a hydride's metal and 0.1 ± 0.2 from an O beside a vacancy. Beside a charged defect that was alone, with no free carriers, the shifts would be roughly 0.2 eV higher for each positive charge and lower for each negative one, which can be 100% of them, and that isn't added. The few drawn atoms leave the zero of the shifts with a hole unsure by about 0.04 eV, or 8% of a shift of 0.5 eV. In five defects' cells, a cutoff of 600 eV or four k-points moved r²SCAN's shifts by at most 0.01 eV, or 2% of their mean size. Between gases, such shifts were within about 5% of those of PySCF with all electrons, though each metal had only two or three gases. No larger cell was tried, and no second code has repeated a film.", "lab_check": "Against hydroxyls' measured O 1s shifts in eight crystalline hydroxides and oxyhydroxides, r²SCAN's were 14% (0.16 eV) off on average, mostly too small, which passes our bar of 25%. LAK's and HSE06's were 12% off. In amorphous InGaZnO₄, ZnGa₂O₄ and ZnAl₂O₄, seven separations of O 1s from a metal's line, less the same in that metal's own oxide, were 92% (0.23 eV) off in r²SCAN, which misses that bar, though the sources themselves scatter by 0.1 to 0.3 eV. The shifts of metal–metal bonds in GaSe and InSe had the right sign and were 33% too small, but are too few for a test. No shift at a vacancy or a hydride was checked.", "series": "XPS shifts: pairs of H in oxygen vacancies in amorphous Ga–Zn oxide (Ga:Zn = 1:2)", "cell": {"name": "cell 4, site 104", "atoms_with_no_defect": "Ga24 Zn48 O84", "side_Å": 12.56, "film's_density_g/cm³": 5.14}, "charge": "0", "hydrogen_is": "two H on metals", "metals_about_the_vacant_site_in_the_perfect_film": "Zn4", "atoms_within_4_Å_of_the_defect_or_described_below,_by_their_numbers_in_this_cell,_xyz_in_Å": "the vacant site: -0.23 0.18 -0.16; H 155: 0.00 0.00 0.00; H 156: -1.64 -0.40 -1.84; Zn 40: -1.78 0.00 -0.16; Zn 62: 0.66 0.21 1.44; Zn 41: -0.15 -0.53 -2.64; Zn 49: -0.33 2.25 -1.11; O 93: -2.03 2.00 -0.07; O 145: -1.97 -3.06 -1.23; O 89: 0.39 1.36 -2.59; O 118: -0.28 1.57 2.44; O 124: -2.65 -1.33 0.96; O 101: 1.31 -1.33 2.45; O 122: 2.84 0.81 -0.95; O 78: 1.05 -2.06 -2.16; Ga 12: -0.22 -3.32 -1.67; O 121: 0.00 -0.86 -4.66; O 108: 0.21 -3.30 0.45; O 87: 2.36 1.12 2.09; Zn 37: -1.16 3.03 1.53; O 88: -4.67 -2.11 -1.74; Ga 20: -3.48 -3.46 -2.18; Ga 0: 1.71 -2.84 1.47; O 99: 0.13 3.79 -0.01; Zn 34: -1.79 -3.15 0.79; O 112: -1.79 1.28 -5.16; Ga 18: 3.30 1.67 0.64; Zn 51: -4.59 -1.71 0.12; Zn 71: -0.06 1.83 -4.49; O 141: -0.62 -3.64 -3.70; Zn 66: 2.34 1.63 -2.65; Ga 5: -1.47 -0.44 -5.77", "atoms": [{"line": "O 1s of atom 122", "is": "the most changed O within 4 Å", "neighbours_(and_how_many_O_each_metal_has)": "Ga at 1.86 Å (4 O), Ga at 1.90 Å (5 O), Zn at 1.96 Å (4 O)", "from_the_defect_Å": 3.1, "in_the_perfect_film": "Ga at 1.90 Å (4 O), Ga at 2.00 Å (5 O), Zn at 2.03 Å (4 O), Zn at 2.09 Å (4 O)", "moved_from_there_Å": 0.27, "initial-state_shift_in_r²SCAN_eV": -0.54, "of_which_the_change_from_the_perfect_film_eV": -0.56, "shift_with_the_hole_eV": {"r²SCAN": -0.5, "LAK": -0.49, "HSE06": -0.47}}, {"line": "Zn 2p of atom 62", "is": "the nearest metal to an H on metal", "neighbours": "O at 1.93, 1.96 and 2.03 Å; H at 1.60 Å; nearest metal Zn at 2.91 Å", "from_the_defect_Å": 1.6, "in_the_perfect_film": "O at 1.90, 1.92, 1.93 and 2.02 Å; nearest metal Zn at 2.87 Å", "moved_from_there_Å": 0.08, "initial-state_shift_in_r²SCAN_eV": 0.51, "of_which_the_change_from_the_perfect_film_eV": 0.6, "shift_with_the_hole_eV": {"r²SCAN": 0.17, "LAK": 0.11, "HSE06": 0.15}}, {"line": "Zn 2p of atom 41", "is": "the nearest metal to an H on metal", "neighbours": "O at 1.96, 2.01 and 2.05 Å; H at 1.70 Å; nearest metal Zn at 2.90 Å", "from_the_defect_Å": 1.7, "in_the_perfect_film": "O at 1.89, 1.92, 2.02 and 2.03 Å; nearest metal Zn at 2.74 Å", "moved_from_there_Å": 1.57, "initial-state_shift_in_r²SCAN_eV": 0.61, "of_which_the_change_from_the_perfect_film_eV": 0.55, "shift_with_the_hole_eV": {"r²SCAN": 0.38, "LAK": 0.37, "HSE06": 0.38}}], "other_atoms_within_4_Å": {"columns": "the atom (and its neighbours), its distance from the defect in Å, its initial-state shift in r²SCAN, and the change in that from the perfect film, in eV", "rows": ["Zn 40 (2 O and 2 H, was 3 O) 1.55 1.13 0.20", "Zn 49 (3 O, was 4 O) 2.28 1.20 0.65", "O 93 (Zn4) 2.55 0.32 0.07", "O 145 (Ga2Zn) 2.75 -0.16 -0.19", "O 89 (Zn4) 2.77 0.45 0.34", "O 118 (Zn4) 2.91 -0.49 -0.08", "O 124 (Zn4) 3.07 0.50 -0.31", "O 101 (GaZn3) 3.08 0.34 -0.08", "O 78 (GaZn3) 3.16 0.24 -0.20", "Ga 12 (5 O) 3.25 0.14 -0.04", "O 121 (GaZn3) 3.30 0.03 0.56", "O 108 (Ga2Zn2) 3.34 0.22 0.02", "O 87 (GaZn3) 3.34 0.04 -0.06", "Zn 37 (4 O) 3.44 -0.05 0.04", "O 88 (GaZn2) 3.48 0.08 -0.01", "Ga 20 (4 O) 3.59 -0.06 -0.07", "Ga 0 (4 O) 3.62 0.08 0.00", "O 99 (Zn4) 3.63 0.58 0.06", "Zn 34 (4 O) 3.71 -0.05 -0.04", "O 112 (Ga2Zn) 3.73 0.07 0.22", "Ga 18 (4 O) 3.76 -0.37 -0.33", "Zn 51 (4 O) 3.77 0.22 -0.04", "Zn 71 (4 O, was 5 O) 3.81 -0.31 0.26", "O 141 (Ga2Zn2) 3.87 0.03 -0.06", "Zn 66 (4 O) 3.87 -0.32 -0.48", "Ga 5 (4 O) 3.93 -0.14 0.24"]}, "initial-state_shifts_in_r²SCAN_of_the_cell's_83_O": {"mean_change_from_the_perfect_film_of_the_15_within_4_Å_eV": -0.02, "greatest_eV": {"here": 0.67, "at_the_same_sites_in_the_perfect_film": 0.81}, "number_over_+0.8_eV": {"here": 0, "at_the_same_sites_in_the_perfect_film": 1}}, "mean_seconds_for_one_hole_on_16_vCPUs,_with_the_last_two_starting_from_r²SCAN's_orbitals": {"the start in PBEsol": 316, "r²SCAN": 294, "LAK": 406, "HSE06": 2410}, "run_times": ["r²SCAN ground state, with core levels and field gradients, in VASP, 2 runs (156 to 157 atoms): 393 to 521 s each on 16 vCPUs (Intel Xeon).", "single points with a core hole in r²SCAN, then LAK, then HSE06, in VASP, 3 runs (157 atoms): 2,667 to 4,023 s each on 16 vCPUs (AMD EPYC, Intel Xeon).", "LAK ground state, with core levels and field gradients, in VASP (157 atoms): 526 s on 16 vCPUs (AMD EPYC).", "HSE06 ground state, with core levels and field gradients, in VASP (157 atoms): 2,356 s on 16 vCPUs (Intel Xeon)."]}